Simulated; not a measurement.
{"material": "amorphous SiO₂/largely crystalline HfO₂ with an oxide layer of 75% Al and 25% B", "family": "dipole layers between amorphous silica and largely crystalline hafnia", "design": {"dopant": "Al", "codopant": "B", "share": 25}, "added_cations_1e14_per_cm2": {"Al": 5.44, "B": 1.81}, "method": "Learned potentials made this structure. NEP89 quenched the two films, and PET-MAD relaxed them, and then, with every mass set to 25 u, melted the middle of the stack at 5000 K, held it at 3200 K for 4.5 ps, cooled it to 1400 K in 9 ps and then to 100 K, and relaxed it. r²SCAN at 500 eV (PAW, Γ point, dipole correction) then relaxed it for up to 12 steps, towards 0.12 eV/Å. Atoms tagged 0 stayed where the potentials put them, and those tagged 2 moved as one body. The undoped stacks' and crystalline oxides' values were calculated beforehand in the DFT code, with the same PAW files. A threshold shift is the vacuum step of a blank, which is the same stack with a layer of HfO₂, less this stack's.", "check_against_measurements": "This method missed its check: for six elements, differences between mean shifts were 0.32 V off, where 0.25 was allowed and predicting no change gives 0.44. That supports a large change's direction, and not its size. The other quantities are unchecked. Measured with Al alone, in other stacks: +40 mV for each 10¹⁴/cm² (Suarez-Segovia et al., IEEE Electron Device Letters), and +0.12 V for 0.56 nm of its oxide (Zheng et al., IEEE Transactions on Electron Devices, 2022). No measured shift was compared for B.", "limits": "There is no silicon channel, gate metal or fixed charge, and the layer was put at the interface by hand. The potentials have no explicit long-range electrostatics. PET-MAD's energies favour large dipoles more than r²SCAN's do, so it probably exaggerates differences between layers. The slab's free faces can set its gap. The melt's height is fixed by an assumed volume for each oxide, which the added thickness mostly repeats.", "note": "This is one small glass. Its step scatters from glass to glass by 0.6 to 1.2 V, depending on the layer, so only the mean of many is a prediction. A state's shares are as the DFT code divides it among the atoms, and another division would give other shares.", "zero_of_the_shifts": "The blank only adds HfO₂ to HfO₂, which should shift nothing, yet its vacuum step lies 0.26 ± 0.05 V from that of the stack with no layer, for an unknown cause. So the zero of these shifts is unsure by about that much, and those from the blank were mostly more negative than the measured ones.", "threshold_shift_of_all_cells_V": {"mean": 0.13, "standard_error": 0.077, "cells": 128, "mean_from_the_stack_with_no_layer": 0.394}, "r2SCAN": {"vacuum_step_hafnia_less_silica_eV": -0.601, "slab_gap_eV": 4.449, "highest_filled_state_shares": {"Si": 0.0, "O": 0.95, "Hf": 0.05, "Al": 0.0, "B": 0.0}, "lowest_empty_state_shares": {"Si": 0.12, "O": 0.63, "Hf": 0.16, "Al": 0.08, "B": 0.01}, "threshold_shift_V": -1.492, "largest_force_left_eV_per_angstrom": 0.111, "dopants": {"Al": {"effective_coordination_number": 3.92, "oxygen_bond_angstrom": 1.772, "share_of_its_oxygens_on_Si": 0.62, "share_of_its_oxygens_on_Hf": 0.38}, "B": {"effective_coordination_number": 2.94, "oxygen_bond_angstrom": 1.371, "share_of_its_oxygens_on_Si": 0.5, "share_of_its_oxygens_on_Hf": 0.33}}, "Si_O_Si_bridges": 41, "oxygens_on_one_Si": 15, "O_O_bonds": 0}, "structure_from_the_learned_potentials": {"cell_angstrom": [10.5, 10.5, 29.0], "elements": "Si O Si Si Si O O O O Si O O Si O O O O O Si O O Si O O Si Si O Si O Si O O O O Si O O Si O Si O O O Si Si O Si Si Si O Si O O O Si O O O O O O O O Si O O O O O Si O O O Hf Hf Hf Hf Hf Hf O Hf O Hf O O O O O Hf Hf O O O O Hf O O O Hf O O O O O Hf O O O O Hf Hf Hf Hf O O O O O O O O Hf O Hf O O O Hf O O O O Hf O O O O Hf O Hf O O Hf O O O Al Al O Al O Al B O B O O O Al O Al O O O", "tags": "11110110001110111110001100100110001001000111100100111100011001000011011112122121111121212221122221111212121121221211221111211221112211222222122211111111111111111111", "positions_angstrom": [[2.454, 0.726, 13.717], [10.337, 2.206, 12.11], [8.734, 10.08, 11.218], [2.293, 7.212, 9.666], [8.864, 7.868, 6.597], [9.122, 3.835, 10.443], [1.53, 5.993, 10.366], [5.533, 2.681, 6.934], [7.373, 4.471, 6.294], [2.384, 2.802, 9.15], [4.823, 8.291, 12.549], [9.77, 7.037, 10.618], [4.828, 4.735, 11.957], [10.433, 10.126, 8.825], [4.276, 9.643, 10.271], [8.712, 0.833, 10.129], [7.125, 3.169, 18.063], [3.28, 1.677, 9.908], [8.412, 7.458, 9.721], [9.747, 3.645, 5.646], [7.304, 3.575, 8.739], [9.928, 2.061, 6.026], [3.266, 4.497, 12.273], [2.738, 9.86, 12.583], [4.35, 5.27, 9.054], [6.373, 3.944, 7.445], [6.227, 7.459, 14.781], [0.784, 9.171, 7.813], [3.167, 4.187, 8.935], [5.081, 7.143, 13.724], [0.926, 7.263, 12.829], [6.188, 0.344, 5.916], [8.029, 0.079, 7.761], [1.421, 7.861, 8.499], [0.413, 6.292, 11.499], [2.064, 2.247, 7.687], [4.922, 0.519, 8.268], [5.096, 1.886, 12.436], [10.311, 8.581, 6.676], [8.949, 4.845, 6.427], [3.718, 6.763, 9.134], [3.173, 0.295, 15.052], [3.445, 1.751, 12.728], [8.423, 4.605, 9.257], [4.544, 0.669, 9.829], [1.906, 10.106, 7.13], [2.13, 1.106, 6.553], [10.487, 3.456, 11.178], [5.07, 1.144, 6.768], [5.334, 5.141, 7.786], [7.032, 9.857, 16.389], [10.229, 9.56, 11.49], [5.516, 1.105, 11.076], [7.712, 5.986, 9.753], [7.746, 10.481, 6.155], [3.649, 1.097, 5.97], [9.071, 6.394, 5.922], [5.138, 5.092, 10.421], [5.627, 3.366, 12.202], [9.815, 1.931, 7.655], [0.899, 1.515, 5.555], [0.21, 4.813, 12.121], [9.45, 4.824, 7.984], [9.256, 0.728, 8.594], [8.181, 7.773, 8.082], [7.981, 8.925, 5.716], [5.526, 5.841, 12.879], [8.085, 0.018, 12.642], [8.751, 1.072, 5.438], [3.74, 8.979, 11.615], [7.926, 8.799, 10.505], [1.094, 3.124, 10.047], [1.724, 8.964, 19.576], [7.065, 9.162, 23.133], [5.241, 2.357, 18.131], [8.815, 6.578, 22.034], [5.312, 1.326, 22.031], [3.571, 5.202, 19.452], [5.312, 6.575, 22.035], [8.652, 8.996, 19.612], [8.897, 7.458, 18.283], [8.963, 1.411, 14.427], [8.94, 2.314, 18.328], [10.382, 8.788, 17.798], [1.811, 10.457, 23.502], [5.567, 2.078, 16.18], [0.068, 5.169, 21.554], [1.81, 6.309, 19.923], [0.064, 9.165, 23.133], [1.812, 6.576, 22.038], [0.06, 10.418, 21.549], [1.594, 2.219, 14.136], [8.879, 3.815, 19.687], [3.561, 10.414, 21.547], [0.064, 3.912, 23.135], [7.064, 2.439, 21.743], [1.811, 2.763, 23.559], [5.318, 6.24, 19.895], [6.928, 10.101, 19.522], [2.979, 6.043, 17.648], [8.778, 6.303, 19.943], [8.815, 8.014, 23.561], [0.125, 3.457, 17.891], [5.312, 10.455, 23.504], [7.018, 4.896, 19.392], [0.064, 7.695, 21.743], [3.639, 6.858, 14.43], [5.156, 3.848, 19.453], [8.811, 10.455, 23.508], [3.468, 9.945, 19.419], [8.814, 1.327, 22.033], [3.564, 9.162, 23.132], [0.014, 10.083, 19.398], [1.813, 8.016, 23.562], [5.475, 1.139, 19.781], [7.481, 0.383, 17.627], [7.065, 10.412, 21.548], [3.562, 7.688, 21.746], [5.281, 9.076, 19.425], [8.796, 1.07, 19.89], [7.676, 10.038, 14.936], [3.627, 4.921, 16.106], [0.063, 2.446, 21.74], [1.791, 2.291, 18.311], [1.326, 7.485, 15.736], [7.064, 7.689, 21.744], [8.81, 5.204, 23.505], [1.601, 7.63, 17.683], [10.488, 6.234, 17.952], [3.555, 0.913, 17.876], [5.313, 2.763, 23.558], [3.56, 5.162, 21.552], [0.161, 4.918, 19.451], [1.938, 3.769, 19.648], [7.061, 5.163, 21.55], [3.562, 2.44, 21.744], [5.311, 5.204, 23.508], [3.562, 3.911, 23.135], [8.815, 2.763, 23.561], [1.81, 1.328, 22.03], [1.865, 1.029, 19.894], [5.314, 8.014, 23.558], [7.064, 3.91, 23.133], [1.813, 5.206, 23.514], [5.667, 1.517, 13.91], [4.174, 3.307, 14.727], [1.874, 6.624, 14.367], [6.536, 6.814, 16.387], [0.137, 1.005, 17.97], [3.827, 10.202, 16.499], [7.458, 8.341, 16.956], [2.717, 3.542, 13.641], [8.216, 0.358, 13.996], [5.392, 5.508, 16.39], [5.144, 2.293, 14.95], [7.488, 6.022, 17.721], [2.043, 4.878, 14.677], [0.868, 0.009, 13.699], [1.009, 9.146, 12.507], [2.459, 8.175, 10.979], [10.48, 1.581, 13.677], [3.135, 8.966, 17.508], [5.459, 9.794, 16.337], [3.442, 3.44, 17.51]]}, "structure_after_r2SCAN": {"cell_angstrom": [10.5, 10.5, 29.0], "elements": "Si O Si Si Si O O O O Si O O Si O O O O O Si O O Si O O Si Si O Si O Si O O O O Si O O Si O Si O O O Si Si O Si Si Si O Si O O O Si O O O O O O O O Si O O O O O Si O O O Hf Hf Hf Hf Hf Hf O Hf O Hf O O O O O Hf Hf O O O O Hf O O O Hf O O O O O Hf O O O O Hf Hf Hf Hf O O O O O O O O Hf O Hf O O O Hf O O O O Hf O O O O Hf O Hf O O Hf O O O Al Al O Al O Al B O B O O O Al O Al O O O", "tags": "11110110001110111110001100100110001001000111100100111100011001000011011112122121111121212221122221111212121121221211221111211221112211222222122211111111111111111111", "positions_angstrom": [[2.458, 0.689, 13.695], [10.317, 2.187, 12.094], [8.752, 10.069, 11.205], [2.283, 7.191, 9.658], [8.864, 7.868, 6.597], [9.125, 3.838, 10.433], [1.512, 5.974, 10.346], [5.533, 2.681, 6.934], [7.373, 4.471, 6.294], [2.384, 2.802, 9.15], [4.86, 8.201, 12.452], [9.757, 7.008, 10.606], [4.829, 4.68, 11.934], [10.433, 10.126, 8.825], [4.212, 9.618, 10.235], [8.719, 0.831, 10.127], [7.116, 3.137, 18.027], [3.291, 1.682, 9.904], [8.402, 7.451, 9.719], [9.747, 3.645, 5.646], [7.304, 3.575, 8.739], [9.928, 2.061, 6.026], [3.265, 4.436, 12.228], [2.772, 9.787, 12.605], [4.35, 5.27, 9.054], [6.373, 3.944, 7.445], [6.236, 7.419, 14.732], [0.784, 9.171, 7.813], [3.167, 4.187, 8.935], [5.087, 7.093, 13.683], [0.911, 7.236, 12.812], [6.188, 0.344, 5.916], [8.029, 0.079, 7.761], [1.421, 7.861, 8.499], [0.4, 6.269, 11.489], [2.064, 2.247, 7.687], [4.922, 0.519, 8.268], [5.095, 1.831, 12.405], [10.311, 8.581, 6.676], [8.949, 4.845, 6.427], [3.718, 6.763, 9.134], [3.161, 0.277, 15.04], [3.446, 1.693, 12.691], [8.42, 4.608, 9.256], [4.527, 0.641, 9.821], [1.906, 10.106, 7.13], [2.13, 1.106, 6.553], [10.481, 3.44, 11.172], [5.07, 1.144, 6.768], [5.334, 5.141, 7.786], [7.011, 9.817, 16.349], [10.245, 9.535, 11.459], [5.518, 1.019, 11.065], [7.693, 5.984, 9.743], [7.746, 10.481, 6.155], [3.649, 1.097, 5.97], [9.071, 6.394, 5.922], [5.145, 5.105, 10.416], [5.626, 3.301, 12.113], [9.815, 1.931, 7.655], [0.899, 1.515, 5.555], [0.213, 4.792, 12.114], [9.45, 4.824, 7.984], [9.256, 0.728, 8.594], [8.181, 7.773, 8.082], [7.981, 8.925, 5.716], [5.522, 5.749, 12.901], [8.104, 0.008, 12.625], [8.751, 1.072, 5.438], [3.741, 8.929, 11.594], [7.927, 8.796, 10.496], [1.089, 3.105, 10.041], [1.714, 8.922, 19.541], [7.058, 9.107, 23.088], [5.236, 2.313, 18.095], [8.808, 6.523, 21.99], [5.305, 1.271, 21.987], [3.568, 5.158, 19.414], [5.305, 6.52, 21.991], [8.635, 8.947, 19.57], [8.888, 7.419, 18.241], [8.985, 1.37, 14.429], [8.932, 2.281, 18.297], [10.375, 8.75, 17.763], [1.804, 10.402, 23.458], [5.579, 2.051, 16.142], [0.06, 5.114, 21.51], [1.8, 6.265, 19.87], [0.057, 9.11, 23.089], [1.805, 6.521, 21.994], [0.053, 10.364, 21.505], [1.601, 2.189, 14.1], [8.871, 3.767, 19.652], [3.554, 10.359, 21.503], [0.057, 3.858, 23.091], [7.057, 2.384, 21.699], [1.804, 2.708, 23.515], [5.315, 6.19, 19.841], [6.913, 10.048, 19.484], [2.977, 6.0, 17.61], [8.768, 6.251, 19.891], [8.808, 7.959, 23.516], [0.119, 3.422, 17.857], [5.305, 10.4, 23.46], [7.01, 4.852, 19.347], [0.057, 7.64, 21.699], [3.627, 6.859, 14.362], [5.143, 3.802, 19.403], [8.804, 10.4, 23.464], [3.457, 9.908, 19.387], [8.807, 1.272, 21.989], [3.557, 9.107, 23.088], [0.0, 10.044, 19.352], [1.806, 7.961, 23.518], [5.464, 1.09, 19.744], [7.45, 0.339, 17.588], [7.058, 10.357, 21.504], [3.555, 7.634, 21.702], [5.269, 9.03, 19.382], [8.789, 1.018, 19.841], [7.667, 10.001, 14.902], [3.622, 4.89, 16.077], [0.056, 2.392, 21.696], [1.786, 2.259, 18.274], [1.326, 7.44, 15.716], [7.057, 7.634, 21.7], [8.803, 5.15, 23.461], [1.597, 7.588, 17.672], [10.476, 6.193, 17.91], [3.56, 0.87, 17.834], [5.306, 2.708, 23.513], [3.552, 5.107, 21.508], [0.15, 4.876, 19.405], [1.932, 3.726, 19.604], [7.054, 5.108, 21.505], [3.555, 2.385, 21.7], [5.304, 5.149, 23.463], [3.555, 3.856, 23.091], [8.808, 2.708, 23.517], [1.803, 1.273, 21.985], [1.865, 0.985, 19.846], [5.306, 7.959, 23.514], [7.056, 3.856, 23.089], [1.806, 5.151, 23.47], [5.676, 1.486, 13.875], [4.183, 3.272, 14.679], [1.869, 6.596, 14.349], [6.537, 6.776, 16.343], [0.133, 0.968, 17.93], [3.814, 10.16, 16.475], [7.446, 8.301, 16.905], [2.726, 3.509, 13.614], [8.225, 0.33, 13.984], [5.39, 5.474, 16.326], [5.153, 2.265, 14.915], [7.482, 5.977, 17.668], [2.054, 4.848, 14.635], [0.877, -0.018, 13.64], [1.024, 9.103, 12.472], [2.432, 8.153, 10.974], [10.487, 1.552, 13.652], [3.127, 8.921, 17.473], [5.44, 9.757, 16.274], [3.441, 3.395, 17.459]]}, "run_times": ["melt and quench of 2 cells with the learned potential PET-MAD, 64 runs (164 atoms): 2,180 to 7,327 s each on 4 vCPUs (AMD EPYC, Intel Xeon).", "r²SCAN relaxation, 128 runs (164 atoms): 112 to 1,046 s each on 16 vCPUs (AMD EPYC, Intel Xeon).", "HSE06 single point, 4 runs (164 atoms): 366 to 703 s each on 16 vCPUs (AMD EPYC)."]}